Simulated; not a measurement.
{"formula": "VCrNi6", "space_group": "Amm2", "property": "relaxed structure and formation energy", "method": {"name": "r²SCAN", "program": "dft", "known_error": "On magnetic metals in our tests, it missed measured formation enthalpies by 0.08 eV per atom and volumes by 2% on average. Its competing phases and elements may have used any of our builds. Put on one zero, their energies agreed within 0.13 meV per atom in nine of ten, but about one magnetic run in fifty ended in another state."}, "notes": ["A learned potential took the relaxation's first steps, and DFT finished it. No distortion of lower symmetry was looked for, except any that an order of spins or orbitals brings, so the crystal may be unstable against one.", "The hull is built from a list of measured and predicted phases of these elements, in the same method. Most of those were relaxed by a learned potential and then loosely by DFT, which in a few left the potential's cell as it was.", "In our tests the cohesive energies of 22 transition metals missed by 0.4 eV per atom on average, and a compound carries its elements' errors in proportion.", "The states at the Fermi level are averaged over about 0.1 eV.", "A label such as Ni1 counts that element's sites, in the structure's order.", "The formation energy is relative to bcc V, antiferromagnetic bcc Cr and ferromagnetic fcc Ni.", "Our list of phases has no other structure of this formula, so none was compared.", "r²SCAN puts the magnetic metals Cr, Fe and Co too low in energy beside many of their compounds, so one that has been made can seem unstable, most of all where that element is among its competing phases. In our tests, the formation energies of CoSb, Co₂P, Zr₂Co, HfCo₂, FeGe, FeSi and Cr₃Si lay about 0.1 to 0.2 eV per atom above measured ones, but those of Pt's alloys with Cr or Fe (CrPt₃, FePt, FePt₃ and Fe₃Pt) lay about as far below.", "r²SCAN can give a metal moments that are too large, or that the real one lacks, and can choose the wrong order."], "values": {"formation_energy_eV_per_atom": -0.038, "energy_above_hull_meV_per_atom": 74, "cohesive_energy_eV_per_atom": 4.55, "band_gap_eV": 0.0, "states_at_fermi_level_per_eV_per_atom": 0.86, "unenhanced_sommerfeld_coefficient_mJ_per_K2_per_mol_of_atoms": 2.02, "density_g_per_cm3": 8.55, "volume_Å3_per_atom": 11.05, "magnetic_order": "ferrimagnetic", "kind_of_order_is_decided_in_this_method": true, "net_moment_μB_per_formula_unit": 4.89, "dimensions_of_bonding": 3, "is_polar": true, "nearest_neighbours_Å": {"V–Ni": 2.42, "Cr–Ni": 2.47, "Ni–Ni": 2.48}, "neighbours": {"V": "10 Ni at 2.42 to 2.57 Å and 2 Cr at 2.61 Å [cuboctahedron]", "Cr": "10 Ni at 2.47 to 2.53 Å and 2 V at 2.61 Å [cuboctahedron]", "Ni1": "2 Cr at 2.47 Å and 10 Ni at 2.48 to 2.54 Å [cuboctahedron]", "Ni2": "2 V at 2.42 Å and 10 Ni at 2.48 to 2.53 Å [cuboctahedron]", "Ni3": "2 V at 2.46 and 2.57 Å, 8 Ni at 2.48 to 2.54 Å and 2 Cr at 2.49 Å [cuboctahedron]", "Ni4": "8 Ni at 2.48 to 2.53 Å, 2 V at 2.48 Å and 2 Cr at 2.50 and 2.53 Å [cuboctahedron]"}, "shortest_distances_of_other_pairs_Å": {"V–V": 3.49, "Cr–Cr": 3.49}, "lowest_mixture_of_other_formulas": [{"formula": "VNi3", "space_group": "I4/mmm", "share_of_atoms": 0.5, "formation_energy_eV_per_atom": -0.223, "structure_is_from": "the Materials Project"}, {"formula": "Ni", "share_of_atoms": 0.375}, {"formula": "Cr", "share_of_atoms": 0.125}], "energy_above_that_mixture_meV_per_atom": 74}, "structure": {"cell": {"a": 3.494, "b": 7.108, "c": 7.12}, "sites": [["V", "2a", 0, 0, 0], ["Cr", "2b", 0.5, 0, 0.2716], ["Ni", "2a", 0, 0, 0.5166], ["Ni", "2b", 0.5, 0, 0.7647], ["Ni", "4d", 0, 0.2499, 0.2611], ["Ni", "4e", 0.5, 0.2467, 0.0147]], "relaxed_in": "r²SCAN", "before_relaxation": {"source": "a calculated one from the Alexandria database", "space_group": "Amm2", "cell": {"a": 3.52, "b": 7.145, "c": 7.175}, "sites": [["V", "2a", 0, 0, 0], ["Cr", "2b", 0.5, 0, 0.2751], ["Ni", "2a", 0, 0, 0.5129], ["Ni", "2b", 0.5, 0, 0.7635], ["Ni", "4d", 0, 0.2455, 0.2612], ["Ni", "4e", 0.5, 0.2451, 0.0141]]}}, "run_times": {"relaxation_and_ground_state": ["The learned potential PET-OMat, first guess at the structure, which DFT may not use (8 atoms): 7 s on 4 vCPUs (AMD EPYC).", "r²SCAN single point, 8 runs (8 atoms): from 20 s (350 k-points, light settings) to 49 s (350 k-points, spin-polarised, light settings) on 4 vCPUs (Intel Xeon), summing to 4.3 min.", "r²SCAN single point, 10 runs (spin-polarised): from 17 s (16 atoms, 192 k-points, light settings) to 3.5 min (32 atoms, 256 k-points) on 16 vCPUs, summing to 8.2 min.", "r²SCAN relaxation, 3 runs (spin-polarised): from 17 s (8 atoms, 448 k-points, 6 steps) to 1.9 min (32 atoms, 128 k-points, 4 steps) on 16 vCPUs, summing to 2.6 min.", "r²SCAN single point with band energies (8 atoms, 1,008 k-points, bands at 386 k-points, spin-polarised): 31 s on 16 vCPUs (AMD EPYC).", "Together these used 3.3 vCPU-hours."]}}